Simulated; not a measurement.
{"formula": "Na2B2Se7", "space_group": "C2/c", "property": "elastic stiffness", "method": {"name": "r²SCAN, from the stresses under strains of about 1% with the atoms relaxed, at 0 K", "program": "dft", "known_error": "In our tests of r²SCAN on semiconductors and insulators without moments, the bulk modulus was typically 6% from the measured one (167 crystals), and the shear modulus 4%, mostly too high (57)."}, "notes": ["The constants are the independent ones, in Voigt's notation, with x along a and y in the plane of a and b.", "The first three moduli are a polycrystal's, as Hill's means of Reuss's and Voigt's bounds, and they give the sound speeds and the Debye temperature. The hydrostatic bulk modulus is a single crystal's, in the limit of zero pressure. The minimum conductivity is Cahill's estimate of what vibrations alone would carry in the same solid fully disordered, at high temperature, and isn't the crystal's.", "An elastically stable crystal can still have unstable vibrations.", "The remaining notes are on the crystal's structure and ground state.", "The gap in r²SCAN is typically 20 to 30% too narrow, by our tests."], "caution": "Some of these results are doubtful; see the notes after them.", "values": {"bulk_modulus_GPa": 21.2, "shear_modulus_GPa": 10.0, "young_modulus_GPa": 25.9, "poisson_ratio": 0.3, "elastically_stable": true, "elastic_constants_GPa": {"C11": 47.8, "C12": 11.4, "C13": 19.4, "C22": 30.5, "C23": 11.2, "C33": 39.4, "C44": 5.1, "C55": 18.6, "C66": 8.6, "C15": 9.1, "C25": 0.1, "C35": 8.2, "C46": -2.4}, "density_g_per_cm3": 3.9, "hydrostatic_bulk_modulus_GPa": 20.0, "bulk_modulus_bounds_GPa": [20.0, 22.4], "shear_modulus_bounds_GPa": [8.5, 11.5], "universal_anisotropy_index": 1.9, "bulk_over_shear_modulus": 2.12, "young_moduli_along_x_y_z_GPa": [35.1, 25.9, 28.5], "linear_compressibilities_along_x_y_z_per_TPa": [11.5, 22.7, 15.9], "longitudinal_sound_speed_km_per_s": 2.97, "transverse_sound_speed_km_per_s": 1.6, "mean_sound_speed_km_per_s": 1.79, "debye_temperature_K": 184, "minimum_lattice_thermal_conductivity_W_per_m_K": 0.41}, "structure": {"cell": {"a": 14.981, "b": 6.766, "c": 11.95, "beta": 119.25}, "sites": [["Na", "8f", 0.1081, 0.2193, 0.0402], ["B", "8f", 0.1175, 0.2824, 0.3501], ["Se", "4e", 0, 0.4795, 0.25], ["Se", "8f", 0.0868, 0.003, 0.2753], ["Se", "8f", 0.1227, 0.3172, 0.5224], ["Se", "8f", 0.2378, 0.3886, 0.3323]], "relaxed_in": "r²SCAN", "starting_structure": "a measured one from the Crystallography Open Database"}, "ground_state": {"method": "r²SCAN", "program": "dft", "energy_above_hull_meV_per_atom": 0, "magnetic_order": "none"}, "notes_on_the_results": {"notes": ["The crystal is so anisotropic that its polycrystal's shear modulus, and what follows from that, is only a rough guide."]}, "run_times": {"this_property": ["r²SCAN relaxation in a fixed cell for the elastic constants, 9 runs (22 atoms, 45 k-points): from 20 s (3 steps) to 52 s (7 steps) on 16 vCPUs (AMD EPYC), summing to 5.7 min."]}}